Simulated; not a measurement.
{"formula": "Mo2Sb2O11", "space_group": "R-3m", "property": "spin–orbit splittings at the band edges", "method": {"name": "r²SCAN with spin–orbit coupling", "program": "dft", "known_error": "In our tests on 11 semiconductors with no atom heavier than tellurium, r²SCAN's split-off energies were typically 5% under the measured ones (in Carrier and Wei, arXiv:cond-mat/0403409), while its gaps are usually too narrow, and its spin splittings have had only one test against measurement (Sakano et al., arXiv:1205.3005)."}, "notes": ["The bands, and so the gap, were made self-consistent with spin–orbit coupling, with no atom moved.", "The crystal has an inversion, which with time reversal keeps every level twofold, so no band's spins are split.", "Coordinates of k are in the reciprocal axes of the conventional cell.", "The remaining notes are on the crystal's structure and ground state.", "The gap in r²SCAN+rVV10 is typically 20 to 30% too narrow, by our tests."], "structure": {"cell": {"a": 5.604, "c": 24.797}, "sites": [["Mo", "6c", 0, 0, 0.3858], ["Sb", "6c", 0, 0, 0.1273], ["O", "6c", 0, 0, 0.3174], ["O", "9d", 0.5, 0, 0.5], ["O", "18h", 0.1592, 0.8408, 0.0756]], "relaxed_in": "r²SCAN+rVV10", "starting_structure": "a calculated one from the Open Quantum Materials Database"}, "values": {"r²SCAN_gap_without_the_coupling_eV": 2.81, "r²SCAN_gap_with_the_coupling_eV": 2.82, "valence_top_at": "zone-boundary point k = (0, 0, 1.5)", "conduction_bottom_at": "Γ", "valence_spin_splitting_meV": 0, "valence_spin_splitting_coefficient_α_eV_Å": 0, "conduction_spin_splitting_meV": 0, "conduction_spin_splitting_coefficient_α_eV_Å": 0}, "ground_state": {"method": "r²SCAN+rVV10", "program": "dft", "energy_above_hull_meV_per_atom": 69, "magnetic_order": "none"}, "notes_on_the_results": {"notes": ["Without the coupling, the valence edge at the zone-boundary point k = (0, 0, 1.5) has three levels within 119 meV. With it, the second pair of levels there lies 113 meV lower than the first, and the third 126 meV lower. The closest fit to one threefold level has a split-off energy of 18 meV. That doesn't count as a value, since unrelated levels can fit so small an energy by chance.", "Without the coupling, the conduction edge isn't a threefold level that lies clear of the other bands, so it gets no split-off energy."]}, "run_times": {"this_property": ["r²SCAN single point, 2 runs (15 atoms): 9 s (49 k-points) and 15 s (196 k-points) on 4 vCPUs (AMD EPYC).", "r²SCAN single point with band energies, 2 runs (15 atoms, 49 k-points): 8 s (bands at 8 k-points) and 11 s (bands at 35 k-points) on 4 vCPUs (AMD EPYC).", "r²SCAN+SOC single point with band energies (15 atoms, 49 k-points, with a search for the band edges over many further k-points): 12 s on 16 vCPUs (AMD EPYC).", "Together these used 6.1 vCPU-minutes."]}}